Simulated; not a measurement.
{"formula": "Pt9Zn2Sb", "space_group": "P4/mmm", "property": "optical response and colour of a metal", "method": {"name": "r²SCAN", "program": "dft", "known_error": "In our tests on 21 metals, its reflectance near 633 nm missed the measured one by 4 percentage points in the median, but by 19 to 28 in copper, TiN and AuAl₂, and in an earlier test by 38 in VN."}, "notes": ["The spectrum is that of independent particles, without local fields or spin–orbit coupling. The free electrons' damping isn't calculated, but taken as 0.1 eV. The transitions between bands are smeared by 0.1 eV, and their lifetimes, which would smooth peaks and dips, are left out.", "A reflectance is a flat surface's at normal incidence, and the colour is that of its mirror reflection in daylight. They and ε are means over polarisations. The film is free-standing and has that mean ε, and the sunlight is AM1.5G. The sphere is far smaller than the wavelength, and a value for a range is a mean over photon energy.", "The lowest plasmon is taken as the first energy at which ε₁ rises through zero with an ε₂ under 2, or under 5 if that zero is sharp. The strongest peak of energy loss can lie far higher. Over 8 eV ε₁ often grazes zero, so the plasmon can be many eV wide, and another zero could have counted. Its energy hasn't been tested against measurement."], "values": {"unscreened_plasma_energy_of_free_electrons_eV": 3.8, "least_unscreened_plasma_energy_over_polarisations_eV": 2.82, "polarisation_of_plasmon_and_onset": "across c", "lowest_plasmon_eV": 22.96, "interband_onset_eV": null, "reflectance_percent": {"450 nm": 59, "550 nm": 67, "633 nm": 65, "650 nm": 64}, "permittivity_at_633_nm": {"ε1": 1.3, "ε2": 45}, "interband_ε2": {"0.5 eV": 53, "0.75 eV": 25, "1 eV": 32, "1.25 eV": 35, "1.5 eV": 44, "2 eV": 44, "3 eV": 19, "5 eV": 7.2}, "colour_CIELAB": {"L*": 85, "a*": -1, "b*": 5, "C*": 5}, "sunlight_absorbed_by_an_opaque_piece_percent": 38, "daylight_through_a_10_nm_film_percent": 12, "width_of_hyperbolic_range_eV": 0.0, "absorption_of_a_small_sphere_in_water_um2_per_um3": {"400 to 700 nm": 10, "700 to 1350 nm": 2.9}, "mean_interband_ε2_from_800_to_2500_nm": 34}, "structure": {"cell": {"a": 3.933, "c": 11.911}, "sites": [["Pt", "1a", 0, 0, 0], ["Pt", "2e", 0, 0.5, 0.5], ["Pt", "2g", 0, 0, 0.3384], ["Pt", "4i", 0, 0.5, 0.1772], ["Zn", "2h", 0.5, 0.5, 0.3411], ["Sb", "1c", 0.5, 0.5, 0]], "relaxed_in": "r²SCAN", "starting_structure": "a calculated one from the Alexandria database"}, "ground_state": {"method": "r²SCAN", "program": "dft", "energy_above_hull_meV_per_atom": 17, "magnetic_order": "none"}, "notes_on_the_results": {"notes": ["The free electrons' plasma energy is 3.80 eV (4.2 across c and 2.8 along c). The plasmon is given for light polarised across c, where the crystal conducts best. That polarisation's ε₁ first rises through zero at 0.80 eV, but with an ε₂ of 25 that is too damped to count as a plasmon. The lowest zero that is sharp, or has little loss, is the plasmon at 22.96 eV.", "Up to 8 eV, the mean ε₂ of the transitions between bands has a local peak of 46 at 1.6 eV. For light polarised across c, the ε₂ of the transitions between bands is already over 1 at 0.3 eV, the lowest energy that is looked at, so no onset is given. A clear window, in which it stays under 1 just above the plasmon, is looked for only where the plasmon lies under 5 eV.", "The absorption of a small sphere of it in water has no strong, clear peak between 0.5 and 5 eV, but rises to 71 μm² per μm³ by 5 eV. The sphere's plasmon needs ε₁ near −3.5 and a small ε₂.", "From 6.89 eV to 7.37 eV, ε₁ is negative for one polarisation and positive for another, and that is the widest of several such stretches. But to count as hyperbolic it has to be larger in size than ε₂ in both, and no such range is 0.05 eV wide. Within that stretch it comes nearest at 7.03 eV, where ε is 0.48 + 5.6i across c and −0.48 + 5.7i along c."]}, "run_times": {"this_property": ["r²SCAN single point with independent-particle optics (12 atoms, 324 k-points, 162-point k-mesh for the optics, 203 bands, k·p interpolation between the k-points): 2.3 min on 4 vCPUs (AMD EPYC)."]}}